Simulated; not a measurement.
{"formula": "BaSiF", "space_group": "R-3m", "property": "relaxed structure and formation energy", "method": {"name": "r²SCAN", "program": "dft", "known_error": "On oxides and halides in our tests, it missed measured formation enthalpies by 0.07 eV per atom and volumes by 1% on average. Its competing phases and elements may have used any of our builds. Put on one zero, their energies agreed within 0.13 meV per atom in nine of ten, but about one magnetic run in fifty ended in another state."}, "notes": ["A learned potential took the relaxation's first steps, and DFT finished it. No distortion of lower symmetry was looked for, except any that an order of spins or orbitals brings, so the crystal may be unstable against one.", "The hull is built from a list of measured and predicted phases of these elements, in the same method. Most of those were relaxed by a learned potential and then loosely by DFT, which in a few left the potential's cell as it was.", "The formation energy is relative to bcc Ba, diamond Si and F₂ molecules.", "Our list of phases has no other structure of this formula, so none was compared."], "caution": "Some of these results are doubtful; see the notes after them.", "values": {"formation_energy_eV_per_atom": -2.241, "energy_above_hull_meV_per_atom": 78, "cohesive_energy_eV_per_atom": 4.77, "band_gap_eV": 0.13, "gap_is_direct": false, "least_direct_gap_eV": 0.25, "density_g_per_cm3": 4.43, "volume_Å3_per_atom": 23.03, "magnetic_order": "none", "dimensions_of_bonding": 3, "is_polar": false, "nearest_neighbours_Å": {"Si–Si": 2.54, "Ba–F": 2.62}, "neighbours": {"Ba": "4 F (3 at 2.62 and 1 at 2.71 Å) and 3 Si at 3.33 Å [BaF₄, all to one side, with angles of 67 and 105°; 3 more Si at 3.94 Å]", "Si": "3 Si at 2.54 Å and 3 Ba at 3.33 Å [3 more Ba at 3.94 Å]", "F": "4 Ba (3 at 2.62 and 1 at 2.71 Å) [FBa₄ tetrahedron, angles 105 to 113°]"}, "lowest_mixture_of_other_formulas": [{"formula": "BaF2", "space_group": "Fm-3m", "share_of_atoms": 0.5, "formation_energy_eV_per_atom": -4.183, "structure_is_from": "the Materials Project"}, {"formula": "BaSi2", "space_group": "Pnma", "share_of_atoms": 0.5, "formation_energy_eV_per_atom": -0.456, "structure_is_from": "the Materials Project"}], "energy_above_that_mixture_meV_per_atom": 78}, "structure": {"cell": {"a": 4.173, "c": 27.485}, "sites": [["Ba", "6c", 0, 0, 0.0986], ["Si", "6c", 0, 0, 0.3482], ["F", "6c", 0, 0, 0.197]], "relaxed_in": "r²SCAN", "before_relaxation": {"source": "a calculated one from the Alexandria database", "space_group": "R-3m", "cell": {"a": 4.222, "c": 27.602}, "sites": [["Ba", "6c", 0, 0, 0.0976], ["Si", "6c", 0, 0, 0.3477], ["F", "6c", 0, 0, 0.1978]]}}, "notes_on_the_results": {"notes": ["With a gap as narrow as this crystal's, r²SCAN can put the wrong valley lowest, as it does in Ge.", "Through its 4 F, Ba shares edges with 3 Ba, and corners with 6 Ba (Ba–F–Ba 105°). That count leaves out Si.", "No moments survive from a start with parallel spins.", "The band gap is indirect, from the zone-boundary point k = (0, 0, 1.5) to the zone-boundary point k = (0, 0.5, 1). The least direct gap lies at the zone-boundary point k = (0, 0, 1.5). Here k is in the reciprocal axes of the conventional cell.", "In r²SCAN, a gap as narrow as this crystal's is often half the real one, or less."]}, "run_times": {"relaxation_and_ground_state": ["The learned potential PET-MAD, first guess at the structure, which DFT may not use (6 atoms): 11 s on 4 vCPUs (AMD EPYC).", "r²SCAN single point, 4 runs (6 atoms): from 6 s (100 k-points, light settings) to 11 s (338 k-points) on 4 vCPUs (Intel Xeon), summing to 36 s.", "r²SCAN relaxation (6 atoms, 338 k-points, 6 steps): 23 s on 4 vCPUs (Intel Xeon).", "r²SCAN single point with band energies, 2 runs (6 atoms, 200 k-points): 8 s (bands at 13 k-points) and 16 s (bands at 105 k-points) on 4 vCPUs (Intel Xeon).", "Together these used 6.3 vCPU-minutes."]}}